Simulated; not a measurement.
{"material": "amorphous PrTaO₄ on GaN", "family": "amorphous insulators on GaN and silicon carbide", "design": {"channel": "GaN", "host": "Pr", "guest": "Ta", "share": 0.5, "nitrogen": 0}, "what": "one periodic stack of amorphous PrTaO₄ and GaN(0001), with two interfaces", "formula": "Ga120Pr17Ta17H18N120O77", "method": "Quenched from the melt with the learned potential PET-MAD, and partly relaxed in r²SCAN (our DFT code) with the channel's inner planes held. The barriers use this stack's line-up, HSE06 edges for the channel, and dielectric-dependent PBE0 edges for the vibrating glass. The channel is two mirrored halves, whose backs are capped with hydrogen and face each other across a gap.", "check_against_measurements": {"summary": "Barriers for holes were compared with 18 photoemission values from three groups, mostly of simple oxides on GaN. A change of insulator within one group's values was 0.63 eV off, against 1.03 eV for predicting no change, but among the metal oxides alone it was hardly better than predicting no change. Barriers for electrons failed the same check (1.6 eV off, no better than no change), and oxynitrides, the interface's own dipole and the other properties are unchecked.", "properties": {"barrier for holes": {"bar": "missed, with an error in a change of 0.63 eV, where 0.5 was allowed and predicting no change gives 1.03", "least_change_taken_as_resolved": "0.65 eV"}}, "failed": {"barrier for electrons": "an error in a change of 1.63 eV, against a bar of 0.50 and 1.60 for predicting no change"}}, "known_limit": "Against 12 measured cases on GaN and SiC, ten of this method's conduction edges were within about 0.8 eV, as often high as low. MgO's was about 3 eV too low, and that of an oxide of Al and Ti 1.5 eV too high. So a change in the barrier for electrons between insulators was no better than predicting none. Where our DFT code holds a lanthanide's 4f shell in the core, it uses pslibrary's PAW files with an added f projector. That projector was set by agreement with VASP, so a repeat in VASP isn't wholly independent.", "caveats": ["The learned potential treated Pr as La. DFT has Pr with its 4f shell in the core, so the edges leave out any 4f levels.", "By our own rule, a cell is partly crystallised if its cations' strongest Bragg peak is over half a perfect crystal's. Glassy ones have 0.15 to 0.4 of it, and some lie between.", "The hybrid's gaps of these glasses can miss those of real films by about 2 eV either way. Silica's is 9.9 eV against a measured 8.9 (Afanas'ev and Stesmans, 2000), and MgO's barriers on GaN are 2.3 eV for holes and 0.1 for electrons, against a measured 1.2 and 2.8 (Supardan and colleagues, 2019)."], "against_photoemission": "This very pair wasn't compared. In the check's Ta₂O₅ on GaN, the insulator's conduction edge over the channel's valence edge is 0.78 eV above one group's measured value, and the barrier for holes is 0.44 eV above one group's measured value. This design may miss by another amount.", "quench_ps": 14.1, "partly_crystallised": false, "strongest_bragg_peak_of_the_cations": 0.264, "barriers_ev": {"electrons": 1.255, "holes": 1.552}, "r2scan_gap_at_one_k_point_ev": 2.343, "largest_force_left_ev_angstrom": 0.078, "structure_from_learned_potential": {"lattice_angstrom": [[9.567, 5.524, 0.0], [-9.567, 5.524, 0.0], [0.0, 0.0, 46.158]], "sites_fractional": [["Ga", 0.9998, 0.4987, 0.6053], ["Ga", 0.1652, 0.8295, 0.6076], ["Ga", 0.9951, 0.0011, 0.6086], ["Ga", 0.1603, 0.3299, 0.6049], ["Ga", 0.3326, 0.6666, 0.6032], ["Ga", 0.325, 0.16, 0.6105], ["Ga", 0.493, 0.499, 0.6084], ["Ga", 0.6634, 0.8312, 0.6083], ["Ga", 0.4938, 0.9961, 0.6102], ["Ga", 0.6646, 0.3332, 0.6098], ["Ga", 0.8308, 0.6637, 0.6062], ["Ga", 0.8293, 0.172, 0.6074], ["N", 0.1647, 0.6657, 0.5923], ["N", 0.3306, 0.9983, 0.5945], ["N", 0.1638, 0.1644, 0.5939], ["N", 0.3297, 0.4969, 0.5925], ["N", 0.5012, 0.8359, 0.5936], ["N", 0.4953, 0.3312, 0.5966], ["N", 0.6617, 0.6638, 0.5942], ["N", 0.8276, 0.0007, 0.5946], ["N", 0.6567, 0.1643, 0.5948], ["N", 0.8293, 0.4965, 0.5935], ["N", 0.9984, 0.8331, 0.5947], ["N", 0.9967, 0.3315, 0.592], ["Ga", 0.166, 0.6669, 0.5506], ["Ga", 0.3337, 0.0003, 0.5522], ["Ga", 0.1668, 0.1658, 0.5517], ["Ga", 0.3334, 0.4992, 0.5507], ["Ga", 0.5016, 0.8354, 0.5514], ["Ga", 0.4994, 0.3326, 0.5529], ["Ga", 0.6655, 0.6663, 0.5517], ["Ga", 0.8327, 0.0003, 0.5521], ["Ga", 0.6647, 0.1662, 0.5523], ["Ga", 0.832, 0.4989, 0.5514], ["Ga", 0.0003, 0.8338, 0.5519], ["Ga", 0.9994, 0.3328, 0.5505], ["N", 0.0, 0.5, 0.5377], ["N", 0.1667, 0.8333, 0.5377], ["N", 0.0, 0.0, 0.5377], ["N", 0.1667, 0.3333, 0.5377], ["N", 0.3333, 0.6667, 0.5377], ["N", 0.3333, 0.1667, 0.5377], ["N", 0.5, 0.5, 0.5377], ["N", 0.6667, 0.8333, 0.5377], ["N", 0.5, 0.0, 0.5377], ["N", 0.6667, 0.3333, 0.5377], ["N", 0.8333, 0.6667, 0.5377], ["N", 0.8333, 0.1667, 0.5377], ["Ga", 0.0, 0.5, 0.4953], ["Ga", 0.1667, 0.8333, 0.4953], ["Ga", 0.0, 0.0, 0.4953], ["Ga", 0.1667, 0.3333, 0.4953], ["Ga", 0.3333, 0.6667, 0.4953], ["Ga", 0.3333, 0.1667, 0.4953], ["Ga", 0.5, 0.5, 0.4953], ["Ga", 0.6667, 0.8333, 0.4953], ["Ga", 0.5, 0.0, 0.4953], ["Ga", 0.6667, 0.3333, 0.4953], ["Ga", 0.8333, 0.6667, 0.4953], ["Ga", 0.8333, 0.1667, 0.4953], ["N", 0.1667, 0.6667, 0.4815], ["N", 0.3333, 1.0, 0.4815], ["N", 0.1667, 0.1667, 0.4815], ["N", 0.3333, 0.5, 0.4815], ["N", 0.5, 0.8333, 0.4815], ["N", 0.5, 0.3333, 0.4815], ["N", 0.6667, 0.6667, 0.4815], ["N", 0.8333, 1.0, 0.4815], ["N", 0.6667, 0.1667, 0.4815], ["N", 0.8333, 0.5, 0.4815], ["N", 0.0, 0.8333, 0.4815], ["N", 1.0, 0.3333, 0.4815], ["Ga", 0.1667, 0.6667, 0.4391], ["Ga", 0.3333, 1.0, 0.4391], ["Ga", 0.1667, 0.1667, 0.4391], ["Ga", 0.3333, 0.5, 0.4391], ["Ga", 0.5, 0.8333, 0.4391], ["Ga", 0.5, 0.3333, 0.4391], ["Ga", 0.6667, 0.6667, 0.4391], ["Ga", 0.8333, 1.0, 0.4391], ["Ga", 0.6667, 0.1667, 0.4391], ["Ga", 0.8333, 0.5, 0.4391], ["Ga", 0.0, 0.8333, 0.4391], ["Ga", 1.0, 0.3333, 0.4391], ["N", 0.0, 0.5, 0.4252], ["N", 0.1667, 0.8333, 0.4252], ["N", 0.0, 0.0, 0.4252], ["N", 0.1667, 0.3333, 0.4252], ["N", 0.3333, 0.6667, 0.4252], ["N", 0.3333, 0.1667, 0.4252], ["N", 0.5, 0.5, 0.4252], ["N", 0.6667, 0.8333, 0.4252], ["N", 0.5, 0.0, 0.4252], ["N", 0.6667, 0.3333, 0.4252], ["N", 0.8333, 0.6667, 0.4252], ["N", 0.8333, 0.1667, 0.4252], ["Ga", 0.0, 0.5, 0.3828], ["Ga", 0.1667, 0.8333, 0.3828], ["Ga", 0.0, 0.0, 0.3828], ["Ga", 0.1667, 0.3333, 0.3828], ["Ga", 0.3333, 0.6667, 0.3828], ["Ga", 0.3333, 0.1667, 0.3828], ["Ga", 0.5, 0.5, 0.3828], ["Ga", 0.6667, 0.8333, 0.3828], ["Ga", 0.5, 0.0, 0.3828], ["Ga", 0.6667, 0.3333, 0.3828], ["Ga", 0.8333, 0.6667, 0.3828], ["Ga", 0.8333, 0.1667, 0.3828], ["N", 0.1667, 0.6667, 0.3689], ["N", 0.3333, 1.0, 0.3689], ["N", 0.1667, 0.1667, 0.3689], ["N", 0.3333, 0.5, 0.3689], ["N", 0.5, 0.8333, 0.3689], ["N", 0.5, 0.3333, 0.3689], ["N", 0.6667, 0.6667, 0.3689], ["N", 0.8333, 1.0, 0.3689], ["N", 0.6667, 0.1667, 0.3689], ["N", 0.8333, 0.5, 0.3689], ["N", 0.0, 0.8333, 0.3689], ["N", 1.0, 0.3333, 0.3689], ["H", 0.3333, 1.0, 0.3468], ["H", 0.1667, 0.1667, 0.3468], ["H", 0.3333, 0.5, 0.3468], ["H", 0.5, 0.8333, 0.3468], ["H", 0.6667, 0.6667, 0.3468], ["H", 0.6667, 0.1667, 0.3468], ["H", 0.8333, 0.5, 0.3468], ["H", 0.0, 0.8333, 0.3468], ["H", 1.0, 0.3333, 0.3468], ["Ga", 0.9981, 0.4945, 0.0016], ["Ga", 0.1709, 0.8434, 0.0008], ["Ga", 0.0009, 0.0026, 0.0005], ["Ga", 0.1678, 0.3339, 0.0008], ["Ga", 0.3279, 0.6728, 0.9989], ["Ga", 0.3377, 0.1698, 0.0006], ["Ga", 0.5052, 0.5009, 0.0012], ["Ga", 0.664, 0.8279, 0.9977], ["Ga", 0.5028, 0.0011, 0.9998], ["Ga", 0.6695, 0.3309, 0.0035], ["Ga", 0.8422, 0.667, 0.9993], ["Ga", 0.833, 0.1652, 0.0008], ["N", 0.1618, 0.6699, 0.0137], ["N", 0.339, 0.0039, 0.0142], ["N", 0.1687, 0.1677, 0.014], ["N", 0.3354, 0.5052, 0.0126], ["N", 0.4996, 0.8327, 0.0129], ["N", 0.5019, 0.3331, 0.0148], ["N", 0.6736, 0.6676, 0.0134], ["N", 0.8316, 0.9971, 0.0127], ["N", 0.6682, 0.1631, 0.0153], ["N", 0.8354, 0.4995, 0.0152], ["N", 0.002, 0.8377, 0.0139], ["N", 0.9997, 0.3293, 0.015], ["Ga", 0.1664, 0.6673, 0.0562], ["Ga", 0.3346, 0.0006, 0.0565], ["Ga", 0.1668, 0.1667, 0.0564], ["Ga", 0.3338, 0.5012, 0.0557], ["Ga", 0.5003, 0.8332, 0.0556], ["Ga", 0.4999, 0.3332, 0.0569], ["Ga", 0.6683, 0.6675, 0.0558], ["Ga", 0.8327, 0.9991, 0.0557], ["Ga", 0.6668, 0.1656, 0.057], ["Ga", 0.834, 0.5007, 0.0569], ["Ga", 1.0, 0.8336, 0.0563], ["Ga", 0.9997, 0.3325, 0.0568], ["N", 0.0, 0.5, 0.0701], ["N", 0.1667, 0.8333, 0.0701], ["N", 0.0, 0.0, 0.0701], ["N", 0.1667, 0.3333, 0.0701], ["N", 0.3333, 0.6667, 0.0701], ["N", 0.3333, 0.1667, 0.0701], ["N", 0.5, 0.5, 0.0701], ["N", 0.6667, 0.8333, 0.0701], ["N", 0.5, 0.0, 0.0701], ["N", 0.6667, 0.3333, 0.0701], ["N", 0.8333, 0.6667, 0.0701], ["N", 0.8333, 0.1667, 0.0701], ["Ga", 0.0, 0.5, 0.1125], ["Ga", 0.1667, 0.8333, 0.1125], ["Ga", 0.0, 0.0, 0.1125], ["Ga", 0.1667, 0.3333, 0.1125], ["Ga", 0.3333, 0.6667, 0.1125], ["Ga", 0.3333, 0.1667, 0.1125], ["Ga", 0.5, 0.5, 0.1125], ["Ga", 0.6667, 0.8333, 0.1125], ["Ga", 0.5, 0.0, 0.1125], ["Ga", 0.6667, 0.3333, 0.1125], ["Ga", 0.8333, 0.6667, 0.1125], ["Ga", 0.8333, 0.1667, 0.1125], ["N", 0.1667, 0.6667, 0.1264], ["N", 0.3333, 1.0, 0.1264], ["N", 0.1667, 0.1667, 0.1264], ["N", 0.3333, 0.5, 0.1264], ["N", 0.5, 0.8333, 0.1264], ["N", 0.5, 0.3333, 0.1264], ["N", 0.6667, 0.6667, 0.1264], ["N", 0.8333, 1.0, 0.1264], ["N", 0.6667, 0.1667, 0.1264], ["N", 0.8333, 0.5, 0.1264], ["N", 0.0, 0.8333, 0.1264], ["N", 1.0, 0.3333, 0.1264], ["Ga", 0.1667, 0.6667, 0.1688], ["Ga", 0.3333, 1.0, 0.1688], ["Ga", 0.1667, 0.1667, 0.1688], ["Ga", 0.3333, 0.5, 0.1688], ["Ga", 0.5, 0.8333, 0.1688], ["Ga", 0.5, 0.3333, 0.1688], ["Ga", 0.6667, 0.6667, 0.1688], ["Ga", 0.8333, 1.0, 0.1688], ["Ga", 0.6667, 0.1667, 0.1688], ["Ga", 0.8333, 0.5, 0.1688], ["Ga", 0.0, 0.8333, 0.1688], ["Ga", 1.0, 0.3333, 0.1688], ["N", 0.0, 0.5, 0.1827], ["N", 0.1667, 0.8333, 0.1827], ["N", 0.0, 0.0, 0.1827], ["N", 0.1667, 0.3333, 0.1827], ["N", 0.3333, 0.6667, 0.1827], ["N", 0.3333, 0.1667, 0.1827], ["N", 0.5, 0.5, 0.1827], ["N", 0.6667, 0.8333, 0.1827], ["N", 0.5, 0.0, 0.1827], ["N", 0.6667, 0.3333, 0.1827], ["N", 0.8333, 0.6667, 0.1827], ["N", 0.8333, 0.1667, 0.1827], ["Ga", 0.0, 0.5, 0.2251], ["Ga", 0.1667, 0.8333, 0.2251], ["Ga", 0.0, 0.0, 0.2251], ["Ga", 0.1667, 0.3333, 0.2251], ["Ga", 0.3333, 0.6667, 0.2251], ["Ga", 0.3333, 0.1667, 0.2251], ["Ga", 0.5, 0.5, 0.2251], ["Ga", 0.6667, 0.8333, 0.2251], ["Ga", 0.5, 0.0, 0.2251], ["Ga", 0.6667, 0.3333, 0.2251], ["Ga", 0.8333, 0.6667, 0.2251], ["Ga", 0.8333, 0.1667, 0.2251], ["N", 0.1667, 0.6667, 0.2389], ["N", 0.3333, 1.0, 0.2389], ["N", 0.1667, 0.1667, 0.2389], ["N", 0.3333, 0.5, 0.2389], ["N", 0.5, 0.8333, 0.2389], ["N", 0.5, 0.3333, 0.2389], ["N", 0.6667, 0.6667, 0.2389], ["N", 0.8333, 1.0, 0.2389], ["N", 0.6667, 0.1667, 0.2389], ["N", 0.8333, 0.5, 0.2389], ["N", 0.0, 0.8333, 0.2389], ["N", 1.0, 0.3333, 0.2389], ["H", 0.3333, 1.0, 0.261], ["H", 0.1667, 0.1667, 0.261], ["H", 0.3333, 0.5, 0.261], ["H", 0.5, 0.8333, 0.261], ["H", 0.6667, 0.6667, 0.261], ["H", 0.6667, 0.1667, 0.261], ["H", 0.8333, 0.5, 0.261], ["H", 0.0, 0.8333, 0.261], ["H", 1.0, 0.3333, 0.261], ["Ta", 0.1712, 0.0361, 0.9384], ["O", 0.3297, 0.9906, 0.8942], ["O", 0.3732, 0.3385, 0.752], ["O", 0.8592, 0.2765, 0.6989], ["Ta", 0.1636, 0.8904, 0.8736], ["O", 0.9866, 0.0083, 0.6477], ["O", 0.2371, 0.8371, 0.7022], ["O", 0.7626, 0.5975, 0.793], ["Ta", 0.6685, 0.1715, 0.9376], ["Ta", 0.325, 0.8009, 0.6707], ["Ta", 0.5207, 0.8441, 0.7368], ["O", 0.3199, 0.6584, 0.8415], ["O", 0.0336, 0.7221, 0.7717], ["Pr", 0.1152, 0.2687, 0.8712], ["Pr", 0.8247, 0.0526, 0.6778], ["O", 0.0118, 0.6814, 0.8288], ["O", 0.129, 0.1896, 0.77], ["O", 0.535, 0.9923, 0.7634], ["Ta", 0.8556, 0.3988, 0.6705], ["O", 0.5908, 0.9189, 0.8239], ["O", 0.456, 0.7838, 0.6982], ["O", 0.2969, 0.6818, 0.9594], ["O", 0.8653, 0.9265, 0.8067], ["O", 0.5099, 0.7196, 0.895], ["Pr", 0.4718, 0.2996, 0.682], ["O", 0.2151, 0.1607, 0.9059], ["O", 0.037, 0.4369, 0.8579], ["O", 0.6645, 0.0492, 0.9061], ["O", 0.8461, 0.8286, 0.6944], ["O", 0.4739, 0.4676, 0.8972], ["O", 0.6866, 0.3198, 0.9642], ["O", 0.0193, 0.1322, 0.7098], ["Pr", 0.1092, 0.9516, 0.6787], ["O", 0.8133, 0.6506, 0.6463], ["O", 0.0741, 0.5055, 0.8016], ["O", 0.8264, 0.2095, 0.6455], ["O", 0.3088, 0.139, 0.65], ["O", 0.0144, 0.0146, 0.9585], ["O", 0.1538, 0.4433, 0.9096], ["Pr", 0.1095, 0.6179, 0.7298], ["O", 0.7534, 0.6907, 0.903], ["O", 0.1047, 0.995, 0.8523], ["Pr", 0.7968, 0.9263, 0.9228], ["Pr", 0.4751, 0.0644, 0.8048], ["O", 0.4886, 0.4928, 0.7927], ["O", 0.0631, 0.8702, 0.9099], ["O", 0.322, 0.1641, 0.9605], ["Ta", 0.6186, 0.4588, 0.8214], ["O", 0.1191, 0.3959, 0.7466], ["O", 0.6055, 0.6317, 0.8362], ["O", 0.1612, 0.3529, 0.6453], ["Ta", 0.9128, 0.5524, 0.7926], ["O", 0.5137, 0.4911, 0.9616], ["O", 0.6002, 0.3075, 0.7224], ["Pr", 0.3759, 0.5541, 0.9361], ["O", 0.1283, 0.6954, 0.8817], ["O", 0.8709, 0.4511, 0.7587], ["O", 0.3415, 0.6652, 0.6433], ["Pr", 0.6869, 0.4923, 0.935], ["O", 0.8306, 0.1661, 0.9589], ["Pr", 0.4782, 0.9022, 0.8739], ["Ta", 0.7775, 0.9741, 0.8339], ["O", 0.9691, 0.1705, 0.9093], ["O", 0.5427, 0.3034, 0.7907], ["O", 0.4168, 0.3206, 0.8337], ["O", 0.8865, 0.1561, 0.8477], ["O", 0.8782, 0.2083, 0.7848], ["O", 0.665, 0.8137, 0.6492], ["Ta", 0.0091, 0.3234, 0.9357], ["O", 0.6849, 0.0011, 0.7196], ["O", 0.6575, 0.4587, 0.8628], ["O", 0.7442, 0.8715, 0.8674], ["O", 0.9995, 0.4975, 0.6446], ["O", 0.2811, 0.0936, 0.7956], ["Ta", 0.606, 0.6352, 0.8777], ["O", 0.6778, 0.3508, 0.6513], ["O", 0.8599, 0.3478, 0.9164], ["O", 0.006, 0.4675, 0.9621], ["Pr", 0.4511, 0.6757, 0.7979], ["O", 0.8805, 0.6518, 0.9606], ["Ta", 0.2923, 0.4937, 0.6669], ["O", 0.1804, 0.8143, 0.6472], ["Pr", 0.7273, 0.2098, 0.7413], ["O", 0.3403, 0.7209, 0.7574], ["O", 0.9077, 0.5417, 0.6972], ["O", 0.594, 0.7443, 0.7546], ["Pr", 0.431, 0.239, 0.8797], ["O", 0.2055, 0.5788, 0.688], ["Pr", 0.7807, 0.3019, 0.8673], ["Ta", 0.7129, 0.6965, 0.6714], ["O", 0.6056, 0.5543, 0.6984], ["O", 0.2582, 0.1329, 0.7129], ["Pr", 0.0898, 0.6748, 0.9363], ["O", 0.1556, 0.3334, 0.9608], ["O", 0.5978, 0.2577, 0.9108], ["O", 0.275, 0.8779, 0.8407], ["O", 0.1822, 0.8839, 0.9605], ["Pr", 0.6234, 0.5018, 0.7464], ["Ta", 0.3336, 0.2868, 0.7918], ["Ta", 0.1864, 0.2401, 0.7274], ["O", 0.4659, 0.5047, 0.6493], ["Pr", 0.0583, 0.9029, 0.802], ["O", 0.6563, 0.8125, 0.9583], ["Ta", 0.0635, 0.3296, 0.784], ["Ta", 0.1354, 0.6158, 0.8439], ["O", 0.5291, 0.0329, 0.96], ["O", 0.4674, 0.9571, 0.6505], ["O", 0.7761, 0.4084, 0.8205], ["O", 0.5577, 0.1321, 0.8524], ["O", 0.2056, 0.3441, 0.8126], ["O", 0.2993, 0.3902, 0.6997]]}, "structure_after_r2scan": {"lattice_angstrom": [[9.567, 5.524, 0.0], [-9.567, 5.524, 0.0], [0.0, 0.0, 46.158]], "sites_fractional": [["Ga", 0.0012, 0.4991, 0.6057], ["Ga", 0.1666, 0.8312, 0.608], ["Ga", 0.9973, 0.0021, 0.6087], ["Ga", 0.1614, 0.3307, 0.6054], ["Ga", 0.3346, 0.6682, 0.6035], ["Ga", 0.3283, 0.1625, 0.6107], ["Ga", 0.4951, 0.4998, 0.6081], ["Ga", 0.6663, 0.8332, 0.6091], ["Ga", 0.4947, 0.9966, 0.6105], ["Ga", 0.6667, 0.3339, 0.6099], ["Ga", 0.8327, 0.6646, 0.6064], ["Ga", 0.8302, 0.1715, 0.6078], ["N", 0.1663, 0.6668, 0.5927], ["N", 0.3321, 0.9996, 0.5946], ["N", 0.1663, 0.1662, 0.5941], ["N", 0.331, 0.4981, 0.5927], ["N", 0.5037, 0.8369, 0.594], ["N", 0.4983, 0.3329, 0.5963], ["N", 0.6637, 0.6657, 0.5944], ["N", 0.8294, 0.0013, 0.5947], ["N", 0.6582, 0.1649, 0.595], ["N", 0.8312, 0.4973, 0.5937], ["N", 0.9997, 0.8337, 0.5946], ["N", 0.9978, 0.332, 0.5922], ["Ga", 0.1661, 0.6671, 0.5509], ["Ga", 0.3339, 0.0004, 0.5524], ["Ga", 0.1671, 0.1661, 0.5519], ["Ga", 0.3333, 0.4992, 0.5508], ["Ga", 0.5022, 0.8357, 0.5517], ["Ga", 0.4997, 0.3327, 0.5529], ["Ga", 0.6659, 0.6668, 0.5519], ["Ga", 0.8328, 0.0003, 0.5523], ["Ga", 0.6647, 0.1662, 0.5525], ["Ga", 0.8323, 0.4989, 0.5516], ["Ga", 0.0006, 0.834, 0.5521], ["Ga", 0.9995, 0.3328, 0.5508], ["N", 0.0, 0.5, 0.5377], ["N", 0.1667, 0.8333, 0.5377], ["N", 0.0, 0.0, 0.5377], ["N", 0.1667, 0.3333, 0.5377], ["N", 0.3333, 0.6667, 0.5377], ["N", 0.3333, 0.1667, 0.5377], ["N", 0.5, 0.5, 0.5377], ["N", 0.6667, 0.8333, 0.5377], ["N", 0.5, 0.0, 0.5377], ["N", 0.6667, 0.3333, 0.5377], ["N", 0.8333, 0.6667, 0.5377], ["N", 0.8333, 0.1667, 0.5377], ["Ga", 0.0, 0.5, 0.4953], ["Ga", 0.1667, 0.8333, 0.4953], ["Ga", 0.0, 0.0, 0.4953], ["Ga", 0.1667, 0.3333, 0.4953], ["Ga", 0.3333, 0.6667, 0.4953], ["Ga", 0.3333, 0.1667, 0.4953], ["Ga", 0.5, 0.5, 0.4953], ["Ga", 0.6667, 0.8333, 0.4953], ["Ga", 0.5, 0.0, 0.4953], ["Ga", 0.6667, 0.3333, 0.4953], ["Ga", 0.8333, 0.6667, 0.4953], ["Ga", 0.8333, 0.1667, 0.4953], ["N", 0.1667, 0.6667, 0.4815], ["N", 0.3333, 1.0, 0.4815], ["N", 0.1667, 0.1667, 0.4815], ["N", 0.3333, 0.5, 0.4815], ["N", 0.5, 0.8333, 0.4815], ["N", 0.5, 0.3333, 0.4815], ["N", 0.6667, 0.6667, 0.4815], ["N", 0.8333, 1.0, 0.4815], ["N", 0.6667, 0.1667, 0.4815], ["N", 0.8333, 0.5, 0.4815], ["N", 0.0, 0.8333, 0.4815], ["N", 1.0, 0.3333, 0.4815], ["Ga", 0.1667, 0.6667, 0.4391], ["Ga", 0.3333, 1.0, 0.4391], ["Ga", 0.1667, 0.1667, 0.4391], ["Ga", 0.3333, 0.5, 0.4391], ["Ga", 0.5, 0.8333, 0.4391], ["Ga", 0.5, 0.3333, 0.4391], ["Ga", 0.6667, 0.6667, 0.4391], ["Ga", 0.8333, 1.0, 0.4391], ["Ga", 0.6667, 0.1667, 0.4391], ["Ga", 0.8333, 0.5, 0.4391], ["Ga", 0.0, 0.8333, 0.4391], ["Ga", 1.0, 0.3333, 0.4391], ["N", 0.0, 0.5, 0.4252], ["N", 0.1667, 0.8333, 0.4252], ["N", 0.0, 0.0, 0.4252], ["N", 0.1667, 0.3333, 0.4252], ["N", 0.3333, 0.6667, 0.4252], ["N", 0.3333, 0.1667, 0.4252], ["N", 0.5, 0.5, 0.4252], ["N", 0.6667, 0.8333, 0.4252], ["N", 0.5, 0.0, 0.4252], ["N", 0.6667, 0.3333, 0.4252], ["N", 0.8333, 0.6667, 0.4252], ["N", 0.8333, 0.1667, 0.4252], ["Ga", 0.0, 0.5, 0.3828], ["Ga", 0.1667, 0.8333, 0.3828], ["Ga", 0.0, 0.0, 0.3828], ["Ga", 0.1667, 0.3333, 0.3828], ["Ga", 0.3333, 0.6667, 0.3828], ["Ga", 0.3333, 0.1667, 0.3828], ["Ga", 0.5, 0.5, 0.3828], ["Ga", 0.6667, 0.8333, 0.3828], ["Ga", 0.5, 0.0, 0.3828], ["Ga", 0.6667, 0.3333, 0.3828], ["Ga", 0.8333, 0.6667, 0.3828], ["Ga", 0.8333, 0.1667, 0.3828], ["N", 0.1667, 0.6667, 0.3689], ["N", 0.3333, 1.0, 0.3689], ["N", 0.1667, 0.1667, 0.3689], ["N", 0.3333, 0.5, 0.3689], ["N", 0.5, 0.8333, 0.3689], ["N", 0.5, 0.3333, 0.3689], ["N", 0.6667, 0.6667, 0.3689], ["N", 0.8333, 1.0, 0.3689], ["N", 0.6667, 0.1667, 0.3689], ["N", 0.8333, 0.5, 0.3689], ["N", 0.0, 0.8333, 0.3689], ["N", 1.0, 0.3333, 0.3689], ["H", 0.3333, 1.0, 0.3468], ["H", 0.1667, 0.1667, 0.3468], ["H", 0.3333, 0.5, 0.3468], ["H", 0.5, 0.8333, 0.3468], ["H", 0.6667, 0.6667, 0.3468], ["H", 0.6667, 0.1667, 0.3468], ["H", 0.8333, 0.5, 0.3468], ["H", 0.0, 0.8333, 0.3468], ["H", 1.0, 0.3333, 0.3468], ["Ga", 0.9992, 0.4946, 0.0008], ["Ga", 0.1716, 0.8441, 0.0006], ["Ga", 0.0008, 0.0025, 0.9999], ["Ga", 0.169, 0.3346, 0.0007], ["Ga", 0.3286, 0.6738, 0.9981], ["Ga", 0.3374, 0.1695, 0.0005], ["Ga", 0.5062, 0.5011, 0.0008], ["Ga", 0.6639, 0.8276, 0.9974], ["Ga", 0.5039, 0.0024, 0.9997], ["Ga", 0.6704, 0.3318, 0.0031], ["Ga", 0.8433, 0.6666, 0.9985], ["Ga", 0.8341, 0.1657, 0.0005], ["N", 0.1627, 0.6704, 0.0134], ["N", 0.3397, 0.0044, 0.0143], ["N", 0.1684, 0.1674, 0.0139], ["N", 0.3367, 0.5062, 0.0124], ["N", 0.4999, 0.8334, 0.0128], ["N", 0.5023, 0.333, 0.0146], ["N", 0.6749, 0.6677, 0.0132], ["N", 0.832, 0.9974, 0.0125], ["N", 0.6698, 0.1644, 0.0152], ["N", 0.8368, 0.4998, 0.0149], ["N", 0.0023, 0.8379, 0.0136], ["N", 0.0008, 0.3298, 0.0148], ["Ga", 0.1663, 0.6673, 0.0559], ["Ga", 0.3347, 0.0007, 0.0564], ["Ga", 0.1666, 0.1666, 0.0562], ["Ga", 0.334, 0.5016, 0.0555], ["Ga", 0.5001, 0.8332, 0.0554], ["Ga", 0.5, 0.3332, 0.0567], ["Ga", 0.6686, 0.6675, 0.0555], ["Ga", 0.8327, 0.9992, 0.0555], ["Ga", 0.667, 0.1658, 0.0568], ["Ga", 0.8343, 0.5008, 0.0566], ["Ga", 0.9997, 0.8335, 0.056], ["Ga", 0.9997, 0.3327, 0.0566], ["N", 0.0, 0.5, 0.0701], ["N", 0.1667, 0.8333, 0.0701], ["N", 0.0, 0.0, 0.0701], ["N", 0.1667, 0.3333, 0.0701], ["N", 0.3333, 0.6667, 0.0701], ["N", 0.3333, 0.1667, 0.0701], ["N", 0.5, 0.5, 0.0701], ["N", 0.6667, 0.8333, 0.0701], ["N", 0.5, 0.0, 0.0701], ["N", 0.6667, 0.3333, 0.0701], ["N", 0.8333, 0.6667, 0.0701], ["N", 0.8333, 0.1667, 0.0701], ["Ga", 0.0, 0.5, 0.1125], ["Ga", 0.1667, 0.8333, 0.1125], ["Ga", 0.0, 0.0, 0.1125], ["Ga", 0.1667, 0.3333, 0.1125], ["Ga", 0.3333, 0.6667, 0.1125], ["Ga", 0.3333, 0.1667, 0.1125], ["Ga", 0.5, 0.5, 0.1125], ["Ga", 0.6667, 0.8333, 0.1125], ["Ga", 0.5, 0.0, 0.1125], ["Ga", 0.6667, 0.3333, 0.1125], ["Ga", 0.8333, 0.6667, 0.1125], ["Ga", 0.8333, 0.1667, 0.1125], ["N", 0.1667, 0.6667, 0.1264], ["N", 0.3333, 1.0, 0.1264], ["N", 0.1667, 0.1667, 0.1264], ["N", 0.3333, 0.5, 0.1264], ["N", 0.5, 0.8333, 0.1264], ["N", 0.5, 0.3333, 0.1264], ["N", 0.6667, 0.6667, 0.1264], ["N", 0.8333, 1.0, 0.1264], ["N", 0.6667, 0.1667, 0.1264], ["N", 0.8333, 0.5, 0.1264], ["N", 0.0, 0.8333, 0.1264], ["N", 1.0, 0.3333, 0.1264], ["Ga", 0.1667, 0.6667, 0.1688], ["Ga", 0.3333, 1.0, 0.1688], ["Ga", 0.1667, 0.1667, 0.1688], ["Ga", 0.3333, 0.5, 0.1688], ["Ga", 0.5, 0.8333, 0.1688], ["Ga", 0.5, 0.3333, 0.1688], ["Ga", 0.6667, 0.6667, 0.1688], ["Ga", 0.8333, 1.0, 0.1688], ["Ga", 0.6667, 0.1667, 0.1688], ["Ga", 0.8333, 0.5, 0.1688], ["Ga", 0.0, 0.8333, 0.1688], ["Ga", 1.0, 0.3333, 0.1688], ["N", 0.0, 0.5, 0.1827], ["N", 0.1667, 0.8333, 0.1827], ["N", 0.0, 0.0, 0.1827], ["N", 0.1667, 0.3333, 0.1827], ["N", 0.3333, 0.6667, 0.1827], ["N", 0.3333, 0.1667, 0.1827], ["N", 0.5, 0.5, 0.1827], ["N", 0.6667, 0.8333, 0.1827], ["N", 0.5, 0.0, 0.1827], ["N", 0.6667, 0.3333, 0.1827], ["N", 0.8333, 0.6667, 0.1827], ["N", 0.8333, 0.1667, 0.1827], ["Ga", 0.0, 0.5, 0.2251], ["Ga", 0.1667, 0.8333, 0.2251], ["Ga", 0.0, 0.0, 0.2251], ["Ga", 0.1667, 0.3333, 0.2251], ["Ga", 0.3333, 0.6667, 0.2251], ["Ga", 0.3333, 0.1667, 0.2251], ["Ga", 0.5, 0.5, 0.2251], ["Ga", 0.6667, 0.8333, 0.2251], ["Ga", 0.5, 0.0, 0.2251], ["Ga", 0.6667, 0.3333, 0.2251], ["Ga", 0.8333, 0.6667, 0.2251], ["Ga", 0.8333, 0.1667, 0.2251], ["N", 0.1667, 0.6667, 0.2389], ["N", 0.3333, 1.0, 0.2389], ["N", 0.1667, 0.1667, 0.2389], ["N", 0.3333, 0.5, 0.2389], ["N", 0.5, 0.8333, 0.2389], ["N", 0.5, 0.3333, 0.2389], ["N", 0.6667, 0.6667, 0.2389], ["N", 0.8333, 1.0, 0.2389], ["N", 0.6667, 0.1667, 0.2389], ["N", 0.8333, 0.5, 0.2389], ["N", 0.0, 0.8333, 0.2389], ["N", 1.0, 0.3333, 0.2389], ["H", 0.3333, 1.0, 0.261], ["H", 0.1667, 0.1667, 0.261], ["H", 0.3333, 0.5, 0.261], ["H", 0.5, 0.8333, 0.261], ["H", 0.6667, 0.6667, 0.261], ["H", 0.6667, 0.1667, 0.261], ["H", 0.8333, 0.5, 0.261], ["H", 0.0, 0.8333, 0.261], ["H", 1.0, 0.3333, 0.261], ["Ta", 0.1698, 0.0349, 0.9382], ["O", 0.3409, 0.9918, 0.8934], ["O", 0.3837, 0.346, 0.7526], ["O", 0.8678, 0.2746, 0.6991], ["Ta", 0.1733, 0.8916, 0.8734], ["O", 0.9916, 0.0111, 0.6475], ["O", 0.2291, 0.8369, 0.7024], ["O", 0.769, 0.5927, 0.7919], ["Ta", 0.6723, 0.1726, 0.9376], ["Ta", 0.3228, 0.8022, 0.6715], ["Ta", 0.5346, 0.8584, 0.7385], ["O", 0.3289, 0.6602, 0.8427], ["O", 0.0415, 0.7254, 0.7715], ["Pr", 0.1143, 0.2606, 0.8709], ["Pr", 0.8409, 0.0584, 0.6793], ["O", 0.0224, 0.6827, 0.8288], ["O", 0.1392, 0.195, 0.7696], ["O", 0.5465, 0.0121, 0.7622], ["Ta", 0.8593, 0.396, 0.6709], ["O", 0.5899, 0.9141, 0.8218], ["O", 0.4606, 0.81, 0.7007], ["O", 0.2975, 0.6813, 0.9586], ["O", 0.8714, 0.9222, 0.8083], ["O", 0.5097, 0.7177, 0.8958], ["Pr", 0.4856, 0.3165, 0.6822], ["O", 0.2202, 0.1597, 0.9052], ["O", 0.0413, 0.4336, 0.8587], ["O", 0.6643, 0.0471, 0.9067], ["O", 0.8697, 0.838, 0.6948], ["O", 0.4831, 0.467, 0.8978], ["O", 0.6889, 0.3222, 0.9639], ["O", 0.0421, 0.1349, 0.7079], ["Pr", 0.1288, 0.9724, 0.6796], ["O", 0.8166, 0.6497, 0.6464], ["O", 0.0889, 0.5098, 0.8028], ["O", 0.8275, 0.2061, 0.646], ["O", 0.3195, 0.1503, 0.6503], ["O", 0.0101, 0.0109, 0.9577], ["O", 0.1622, 0.436, 0.9088], ["Pr", 0.1187, 0.623, 0.7306], ["O", 0.7592, 0.6955, 0.9027], ["O", 0.1145, 0.9976, 0.8522], ["Pr", 0.7913, 0.9265, 0.922], ["Pr", 0.4734, 0.0611, 0.8051], ["O", 0.4961, 0.4933, 0.7937], ["O", 0.072, 0.8714, 0.9096], ["O", 0.319, 0.1615, 0.9607], ["Ta", 0.6266, 0.4563, 0.8217], ["O", 0.1353, 0.4043, 0.7463], ["O", 0.6162, 0.6288, 0.8369], ["O", 0.1645, 0.3555, 0.6458], ["Ta", 0.9248, 0.5554, 0.7927], ["O", 0.5152, 0.4896, 0.9613], ["O", 0.6185, 0.3246, 0.7223], ["Pr", 0.379, 0.5535, 0.9355], ["O", 0.1386, 0.6973, 0.882], ["O", 0.9011, 0.4518, 0.7596], ["O", 0.3467, 0.6697, 0.6436], ["Pr", 0.6852, 0.4907, 0.9339], ["O", 0.8334, 0.1668, 0.9588], ["Pr", 0.4827, 0.9001, 0.8723], ["Ta", 0.7781, 0.9738, 0.833], ["O", 0.9689, 0.1649, 0.9098], ["O", 0.5477, 0.3008, 0.7916], ["O", 0.4215, 0.319, 0.8342], ["O", 0.8861, 0.1542, 0.8477], ["O", 0.8881, 0.208, 0.784], ["O", 0.6778, 0.8224, 0.6504], ["Ta", 0.0149, 0.3232, 0.935], ["O", 0.7072, 0.0037, 0.7225], ["O", 0.6646, 0.4505, 0.8629], ["O", 0.7362, 0.873, 0.8672], ["O", 0.0032, 0.495, 0.645], ["O", 0.2832, 0.0928, 0.7952], ["Ta", 0.6089, 0.6369, 0.8781], ["O", 0.6813, 0.3514, 0.6516], ["O", 0.8678, 0.3494, 0.916], ["O", 0.0109, 0.4675, 0.9616], ["Pr", 0.4514, 0.6736, 0.7981], ["O", 0.8818, 0.6489, 0.9599], ["Ta", 0.2995, 0.4973, 0.6665], ["O", 0.1811, 0.8194, 0.6477], ["Pr", 0.7392, 0.2202, 0.7414], ["O", 0.3518, 0.736, 0.7602], ["O", 0.9174, 0.5387, 0.6977], ["O", 0.5978, 0.7453, 0.7557], ["Pr", 0.4379, 0.2365, 0.8795], ["O", 0.2211, 0.59, 0.6887], ["Pr", 0.785, 0.3031, 0.8672], ["Ta", 0.7309, 0.7088, 0.6723], ["O", 0.6156, 0.5689, 0.6988], ["O", 0.2841, 0.1486, 0.7131], ["Pr", 0.0919, 0.676, 0.9361], ["O", 0.1596, 0.3336, 0.9608], ["O", 0.6082, 0.2635, 0.9104], ["O", 0.2847, 0.8821, 0.8399], ["O", 0.1815, 0.8831, 0.9606], ["Pr", 0.6251, 0.5113, 0.7476], ["Ta", 0.3392, 0.2875, 0.7924], ["Ta", 0.2034, 0.2494, 0.7274], ["O", 0.4679, 0.5042, 0.6488], ["Pr", 0.0653, 0.9026, 0.8029], ["O", 0.6509, 0.8082, 0.9583], ["Ta", 0.0723, 0.3332, 0.7833], ["Ta", 0.142, 0.6112, 0.8442], ["O", 0.5318, 0.0363, 0.9602], ["O", 0.4648, 0.9563, 0.6503], ["O", 0.7878, 0.4115, 0.8203], ["O", 0.5651, 0.1308, 0.8518], ["O", 0.2107, 0.344, 0.8129], ["O", 0.3125, 0.3991, 0.6996]]}, "definitions": "The barrier for holes is the channel's valence edge less the insulator's, and that for electrons is the insulator's conduction edge less the channel's. By our own rule, the glass's valence edge passes over one filled level for every 20 anions, which in oxides usually puts it 0.2 to 0.7 eV under the highest, and with nitrogen can put it further. Its conduction edge passes over up to as many empty levels that are spread over fewer than ten atoms.", "run_times": ["r²SCAN and HSE06 on the channel's crystal in our DFT code (4 atoms): 11 s on 16 vCPUs (Intel Xeon).", "melt, quench and vibrations of the glass with PET-MAD, 6 runs (96 atoms): 1,605 to 1,787 s each on 4 vCPUs (AMD EPYC).", "r²SCAN relaxation of the glass in our DFT code, 6 runs (96 atoms): 270 to 1,523 s each on 16 vCPUs (Intel Xeon).", "levels of the glass in our DFT code, once with HSE06 and twice with dielectric-dependent PBE0, 6 runs (96 atoms): 278 to 512 s each on 16 vCPUs (Intel Xeon).", "melt and quench of the insulator on the channel with PET-MAD, 10 runs (279 atoms): 1,014 to 1,425 s each on 16 vCPUs (AMD EPYC).", "r²SCAN relaxation of the stack in our DFT code, 10 runs (369 atoms): 547 to 2,892 s each on 16 vCPUs (Intel Xeon)."]}